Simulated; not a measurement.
{"formula": "Cu5Ag3", "space_group": "P4/mmm", "property": "plasma frequency and Fermi velocity", "method": {"name": "r²SCAN", "program": "The DFT code and BoltzTraP2 26.3.1", "known_error": "In our tests on 28 metals, its plasma frequencies missed the measured ones by 13% in the median and were mostly too high, most of all in the magnets Fe and FeSn, at 1.7 and 2.6 times the measured."}, "notes": ["BoltzTraP2 interpolated the bands from 2975 irreducible k-points. The sums over the Fermi surface are at 300 K, without spin–orbit coupling. The plasma frequency is Drude's, unscreened. All electrons are taken to have one mean free path λ, which isn't calculated. Correlations that make electrons heavier are left out."], "structure": {"cell": {"a": 2.814, "c": 13.792}, "sites": [["Cu", "1a", 0, 0, 0], ["Cu", "2g", 0, 0, 0.2113], ["Cu", "2h", 0.5, 0.5, 0.1058], ["Ag", "1b", 0, 0, 0.5], ["Ag", "2h", 0.5, 0.5, 0.344]], "relaxed_in": "r²SCAN", "starting_structure": "a calculated one from the Open Quantum Materials Database"}, "values": {"plasma_frequency_eV": 8.59, "rms_fermi_velocity_1e5_m_per_s": 11.7, "resistivity_times_mean_free_path_1e-16_ohm_m2": 7.95, "lowest_plasma_frequency_eV": 8.31, "highest_plasma_frequency_eV": 8.73, "resistivity_times_mean_free_path_along_best_axis_1e-16_ohm_m2": 7.51, "resistivity_times_mean_free_path_along_worst_axis_1e-16_ohm_m2": 9.0}, "ground_state": {"method": "r²SCAN", "program": "dft", "energy_above_hull_meV_per_atom": 54, "magnetic_order": "none"}, "notes_on_the_results": {"notes": ["The plasma frequency is 8.73 eV in the ab plane and 8.31 along c, with a root mean square of 8.59. On their own k-mesh, these sums have 0.28 states per eV and atom at the Fermi level.", "The resistivity times λ is 7.51 × 10⁻¹⁶ Ω m² in the ab plane and 9.00 along c, with a harmonic mean of 7.95."]}, "run_times": {"this_property": ["r²SCAN single point with band energies, 2 runs (8 atoms, 392 k-points): 16 s (bands at 84 k-points) and 25 s (bands at 200 k-points) on 4 vCPUs (AMD EPYC).", "r²SCAN single point with band energies, 11 runs (8 atoms, 392 k-points): from 11 s (bands at 320 k-points) to 24 s (bands at 744 k-points) on 16 vCPUs (AMD EPYC), summing to 3.0 min.", "BoltzTraP2, band interpolation and Boltzmann transport, 5 runs (8 atoms, 8 bands): from 13 s (84 irreducible k-points) to 89 s (2,975 irreducible k-points) on 4 vCPUs, summing to 2.6 min.", "Together these used 61 vCPU-minutes."]}}